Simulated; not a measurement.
{"formula": "Sr3Cu2Sc2O5S2", "space_group": "I4/mmm", "property": "relaxed structure and ground state", "method": {"name": "r²SCAN0", "program": "dft", "in_general": "The crystal is relaxed with density functional theory in a plane-wave PAW code, using r²SCAN0, a hybrid of r²SCAN with a quarter of exact exchange, with spin. DFT starts from a learned potential's guess (PET-MAD or PET-OMat) where that lies near the starting structure, and from the starting structure too where the guess goes far. A few collinear magnetic orders are tried wherever a moment survives, and the relaxation keeps the starting symmetry unless such an order lowers it. All this is at 0 K, for perfectly ordered crystals, without zero-point energy, spin–orbit coupling, a Hubbard U or long-range dispersion forces. Here r²SCAN relaxes each crystal first and searches its magnetic orders. r²SCAN0 then relaxes it again on a coarser k-mesh, and its energy is corrected to the usual mesh by the change that r²SCAN shows between the two. In HSE06, where we tested it, that leaves an error of about 2 meV per atom in an insulator, and up to 20 in a metal. Where both functionals give a crystal no moments and a gap of over 0.15 eV, and r²SCAN shows that the coarser mesh displaces its structure, that is corrected in the same way."}, "values": {"volume_Å3_per_atom": 15.24, "density_g_per_cm3": 4.86, "formation_energy_eV_per_atom": -2.736, "band_gap_eV": 4.17, "least_direct_gap_eV": 4.17, "magnetic_order": "none"}, "structure": {"cell": {"a": 4.057, "c": 25.915}, "sites": [["Sr", "2a", 0, 0, 0], ["Sr", "4e", 0, 0, 0.1438], ["Cu", "4d", 0, 0.5, 0.25], ["Sc", "4e", 0, 0, 0.424], ["O", "2b", 0, 0, 0.5], ["O", "8g", 0, 0.5, 0.086], ["S", "4e", 0, 0, 0.3018]], "relaxed_in": "r²SCAN0", "starting_structure": "a measured one from the Crystallography Open Database", "before_relaxation": {"space_group": "I4/mmm", "cell": {"a": 4.076, "c": 25.985}, "sites": [["Sr", "2a", 0, 0, 0], ["Sr", "4e", 0, 0, 0.1431], ["Cu", "4d", 0, 0.5, 0.25], ["Sc", "4e", 0, 0, 0.427], ["O", "2b", 0, 0, 0.5], ["O", "8g", 0, 0.5, 0.087], ["S", "4e", 0, 0, 0.305]]}}, "measured": ["Measured at an unlisted temperature: a = 4.076 Å and c = 25.985 Å (Otzschi et al., Journal of Low Temperature Physics 117, 729, 1999; COD 1521707). The relaxed volume is 1.2% smaller. In the measured cell, the relaxed fractional coordinates put every atom within 0.09 Å of its measured place."], "notes_on_the_results": {"notes": ["Relaxed Sr₃Cu₂Sc₂O₅S₂: space group I4/mmm, 14 atoms in the primitive cell, 15.24 Å³ per atom, 4.86 g/cm³", "Neighbours: Sr1 has 12 O (4 at 2.87 and 8 at 3.01 Å) [SrO₁₂ cuboctahedron]. Sr2 has 4 O at 2.52 Å and 4 S at 3.20 Å. Cu has 4 S at 2.43 Å and 4 Cu at 2.87 Å [CuS₄ tetrahedron]. Sc has 5 O (1 at 1.97 and 4 at 2.04 Å) and 1 S at 3.16 Å. O1 has 2 Sc at 1.97 Å (180° apart) and 4 Sr at 2.87 Å. O2 has 2 Sc at 2.04 Å (166° apart) and 4 Sr (2 at 2.52 and 2 at 3.01 Å). S has 4 Cu at 2.43 Å, 1 Sc at 3.16 Å and 4 Sr at 3.20 Å. The shortest Sr–Sc distance is 3.36 Å, Sr–Cu 3.42 Å, Sr–Sr 3.73 Å and Sc–Sc 3.94 Å.", "Formation energy: −2.736 eV per atom, from fcc Sr (space group Fm-3m, ferromagnetic in the lowest state that our search found in r²SCAN0, unlike the real metal), fcc Cu (space group Fm-3m), hcp Sc (space group P6_3/mmc, ferromagnetic in the lowest state that our search found in r²SCAN0, unlike the real metal), O₂ molecules and orthorhombic S₈ (space group Fddd).", "Magnetism: no moments.", "r²SCAN had relaxed the crystal to 15.33 Å³ per atom.", "Band gap (r²SCAN0): 4.17 eV, direct, at Γ. On this structure r²SCAN's gap is 2.25 eV, and direct."]}, "run_times": {"this_calculation": ["r²SCAN single point, 4 runs (14 atoms): from 6 s (25 k-points) to 15 s (243 k-points) on 4 vCPUs, summing to 42 s.", "r²SCAN relaxation (14 atoms, 49 k-points, 6 steps): 8 s on 4 vCPUs (AMD EPYC).", "r²SCAN0 relaxation (14 atoms, 25 k-points, 5 steps): 26 s on 16 vCPUs (AMD EPYC).", "r²SCAN single point with band energies, 2 runs (14 atoms, 49 k-points): 8 s (bands at 44 k-points) and 8 s (bands at 3 k-points) on 4 vCPUs.", "r²SCAN0 single point (14 atoms, 49 k-points): 21 s on 16 vCPUs (Intel Xeon).", "Together these used 17 vCPU-minutes."]}}